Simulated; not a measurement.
{"step": "Al(N(CH3)2)2* + RhCl(PF3)2* → Al(N(CH3)2)2Cl* + Rh(PF3)2*", "face": "RhAl(110)", "about": "Part of a network of reactions for the thermal atomic layer deposition of RhAl on itself. The slab was cut from the crystal at rev-vdW-DF2's lattice (a = 2.990 Å), and is 6.4 Å thick, with its lowest 50% of atoms held and Al and Rh outermost. In rev-vdW-DF2 it had the lowest surface energy of 8 endings of 5 low-index faces that aren't polar, each in its smallest cell, at chemical potentials midway between those of the film's equilibria with its two neighbouring solids. In rev-vdW-DF2's tests of this slab with Cl, CO and an adatom, a finer k-mesh than the energies' moved an energy of adsorption by up to 0.04 eV (2.3%), a wider cell (where the site was the same) by 0.009 eV (0.5%), and more held layers by 0.06 eV (3.7%), where the percentages are of those energies' mean size.", "method": "Plane-wave PAW DFT in our DFT code. rev-vdW-DF2 made the structures and vibrations, from starts that learned potentials proposed, and r²SCAN+rVV10, optB88-vdW and RPBE are single points on those structures. optB88-vdW is close kin to rev-vdW-DF2, so their agreement shows little, and RPBE has no dispersion, so it binds large fragments too weakly. A star marks what is adsorbed. Each fragment is alone in its cell on a clean face, where a film that grows is crowded and rough. Energies are electronic, with no zero-point energy unless they say so. The slab is Al56Rh56, with its lowest 56 atoms held, in a cell of 1.77 nm² by 25 Å, with a dipole correction. Its k-mesh is 2×2 shifted for structures and 2×2 shifted for energies, which are extrapolated from a Gaussian smearing of 0.2 eV. Each energy had a search for lower electronic states. rev-vdW-DF2's also tested for a magnet, and the other methods have spin only where it found one. Wavenumbers are with the slab held still, so by the reduced mass the stretch of a bond to one of its atoms is too low, by up to about half where that atom is much the lighter. Reactants and products are each at their lowest found, and apart, from runs that aren't among those timed here. For a metal complex that any cycle doses, a whole silane, H2, O2, O3 and N2O, that is only among the forms in which it lands from the gas. Atoms count as bonded within 1.22 times the sum of their covalent radii plus 0.1 Å, and hollows of different stacking aren't told apart.", "search": "The learned potential PET-MAD began 36 scans and 80 guesses with the bonds half made, and refined the lowest. Another learned potential climbed from 32 copies of the lowest tops. DFT tried 1 of the lowest paths, and a lower one may exist. Moves between sites and conformers are taken to be faster than the step. One calculator jumped between all these structures, which is the likely cause of any warning on its trajectory's energy.", "known_errors": ["Against 15 barriers of small molecules on Ru, Rh, Ir and NiAl, derived from measurements (three are those of functionals that match molecular beams, one of them RPBE), the mean absolute error was 0.41 eV (46% of the mean size) in rev-vdW-DF2, 0.50 (55%) in r²SCAN+rVV10, 0.35 (39%) in optB88-vdW and 0.16 (18%) in RPBE. On average rev-vdW-DF2 put the 7 from the gas 0.56 eV (77%) too low, the 5 splittings on the surface 0.29 eV (31%) too low and the 3 recombinations 0.28 eV (22%) too high. In rev-vdW-DF2, 29 differences between them of over 0.2 eV (0.87 on average) were 58% off, and 86% had the right sign. So rev-vdW-DF2 missed our pass mark (0.2 eV and 25%, with differences under 50% off and 85% right in sign). RPBE met it. Trends between faces are barely tested. No measured case had a halogen, a precursor or a large ligand, or was on Mo or a silicide.", "In all 26 whole reactions that were checked against tabulated enthalpies (of metal halides, carbonyls and RuO₄), all four methods put the way from the gaseous precursor to the film too far uphill, by a mean 1.6 to 1.9 eV a molecule (47% to 57% of the mean size). Their spread doesn't show this error, and how it's shared among the steps is unknown.", "A random 162 steps were searched again on PET-MAD alone, about three times as hard and from another seed. In rev-vdW-DF2 its top was over 0.1 eV lower (about 14% of a typical barrier) in 24, and that much higher in 11. Only 10 of the lower ones were converged saddles that lead to the products, and those were at most 0.5 eV lower.", "As a test of the program alone, VASP made r²SCAN+rVV10 single points on the same structures for 1099 steps of smaller fragments without spin. Its barriers differed from our DFT code's by a mean 0.004 eV (0.6% of their mean size), and by at most 0.03."], "outcome": "On the lowest proposed path DFT couldn't converge this step's saddle, so the barrier is only an estimate, which may be too high or too low. The top is no stationary point: DFT relaxed it with its reacting coordinates held where PET-MAD's path was highest, and with springs on any other bond within the adsorbate that was about to part. Its distances from the slab were held too, as a first relaxation slid away from that point or was otherwise unsound. ", "reaction_energy_eV": {"rev-vdW-DF2": -1.04, "r²SCAN+rVV10": -1.04, "optB88-vdW": -1.17, "RPBE": -1.07, "range": "0.13 eV, 12% of their mean size (0.13 eV without RPBE)", "signs": "agree"}, "in_rev-vdW-DF2": {"apart": {"Al(N(CH3)2)2*": "Al to 2 Al and 2 Rh; N to 1 Al (×2)", "RhCl(PF3)2*": "Rh to 2 Al and 2 Rh; Cl to 1 Rh", "Al(N(CH3)2)2Cl*": "Al to 2 Al and 1 Rh; N to 1 Al (×2)", "Rh(PF3)2*": "Rh to 2 Al and 2 Rh"}, "at_the_top": {"bonds_to_the_slab_Å": {"Al1–Rh(s)": [2.45, 2.94], "Al1–Al(s)": [2.84, 2.9], "N15–Al(s)": [2.04], "Rh20–Al(s)": [2.31, 2.52], "Rh20–Rh(s)": [2.73, 3.02], "Cl21–Al(s)": [2.32], "P23–Rh(s)": [2.41], "P27–Rh(s)": [2.26], "P27–Al(s)": [2.96]}, "own_bonds_Å": {"Al1–N6": 1.81, "C2–N6": 1.45, "N6–C7": 1.45, "Al1–N15": 2.0, "C11–N15": 1.48, "N15–C16": 1.49, "Al1–Cl21": 2.67, "Rh20–P23": 2.23, "F22–P23": 1.61, "P23–F24": 1.63, "P23–F25": 1.61, "Rh20–P27": 2.84, "F26–P27": 1.59, "P27–F28": 1.61, "P27–F29": 1.64}, "bader_charge_e": -1.38, "bader_charges_e": {"Al1": 2.12, "C2": 0.36, "N6": -1.35, "C7": 0.35, "C11": 0.29, "N15": -1.47, "C16": 0.28, "Rh20": -0.81, "Cl21": -0.75, "F22": -0.81, "P23": 2.23, "F24": -0.78, "F25": -0.82, "F26": -0.8, "P27": 2.19, "F28": -0.82, "F29": -0.79}, "work_function_eV": {"clean": 5.02, "with_it": 4.88}, "d_band_centre_of_the_bonded_atoms_when_clean_eV": -1.62, "largest_move_of_a_slab_atom_Å": 0.41, "wavenumbers_cm-1": "75i 64i 27 38 49 49 55 68 69 78 84 95 103 107 112 115 137 162 174 175 178 183 184 197 201 205 220 228 234 241 256 269 287 296 313 321 347 362 371 377 455 472 481 484 602 666 679 706 718 736 801 869 962 1007 1047 1067 1070 1082 1109 1132 1156 1194 1236 1378 1389 1403 1409 1412 1414 1421 1429 1437 1440 1447 1462 2853 2858 2882 2892 2895 2898 2953 2957 2967 2990 2999 3008"}}, "notes": ["Whatever has over nine atoms other than H is in a wider cell than the rest. Each energy is taken against its own cell's clean slab.", "Past the top further bonds part, to give Al(N(CH3)2)2Cl* + Rh(PF2)* + PF3* + F*, so the path doesn't end at the equation's products, and any backward rate follows only from detailed balance."], "run_times": ["a search for a fragment's poses with the learned potential PET-MAD (131 atoms): 821 s on 16 vCPUs (Intel Xeon).", "a search for a step's saddles with the learned potential PET-MAD (141 atoms): 3,201 s on 16 vCPUs (Intel Xeon).", "rev-vdW-DF2 search for a saddle and its ends in our DFT code, with the learned potential PET-MAD choosing the steps (141 atoms): 6,890 s on 16 vCPUs (AMD EPYC).", "rev-vdW-DF2 relaxation of a slab in our DFT code (112 atoms): 67 s on 16 vCPUs (AMD EPYC).", "rev-vdW-DF2 single point on a slab in our DFT code, with a search for lower electronic states, 3 runs (112 to 141 atoms): 44 to 1,017 s each on 16 vCPUs (AMD EPYC, Intel Xeon).", "r²SCAN+rVV10 single point on a slab in our DFT code, with a search for lower electronic states, 2 runs (112 to 141 atoms): 207 to 407 s each on 16 vCPUs (AMD EPYC, Intel Xeon).", "optB88-vdW single point on a slab in our DFT code, with a search for lower electronic states, 2 runs (112 to 141 atoms): 58 to 89 s each on 16 vCPUs (AMD EPYC).", "RPBE single point on a slab in our DFT code, with a search for lower electronic states, 2 runs (112 to 141 atoms): 45 to 80 s each on 16 vCPUs (AMD EPYC, Intel Xeon).", "searches for saddles and their ends with a learned potential, and not DFT (141 atoms): 38 s on one shared H100.", "rev-vdW-DF2 relaxation of a held top in our DFT code, with the learned potential PET-MAD choosing the steps (141 atoms): 195 s on 16 vCPUs (Intel Xeon).", "rev-vdW-DF2 force constants of an adsorbate by finite differences in our DFT code, 5 runs (141 atoms): 1,050 to 2,945 s each on 16 vCPUs (AMD EPYC, Intel Xeon)."]}